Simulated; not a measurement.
{"formula": "MgTi2CoIr2Ga2", "space_group": "P-4m2", "property": "magnetocrystalline anisotropy and orbital moments", "method": {"name": "r²SCAN with spin–orbit coupling, in the projected form, by second variation, summed by tetrahedra", "program": "dft", "known_error": "On 20 ferromagnetic metals in our tests, given their measured structures and orders, it had the measured easy direction for 16 and the anisotropy constant within a factor of two for 10, but another order can reverse its sign. r²SCAN has no unique form for spins that can tilt. On 60 random magnets with small cells, in the DFT code but with smearing, older PAW data and coarser k-meshes, the spin–orbit part in its multicollinear form, which we trust less, differed from the projected form's by a median of 21%, and had the other sign for 6. In the projected form, second variation came within 10% of self-consistent runs for 56 of the 58 of those that had both."}, "notes": ["In the calculated order, spins are opposed in all of the Co–Co pairs at 4.30 Å and in none at 6.09 Å. The real crystal's pattern can be another.", "With so heavy an element, second variation can be a third off a self-consistent result.", "The anisotropy is for 0 K, and includes the dipolar energy. We haven't tested the orbital moments against measurements.", "An element's sites are numbered as they come in the structure.", "The remaining notes are on the crystal's structure and ground state.", "r²SCAN puts the magnetic metals Cr, Fe and Co too low in energy beside many of their compounds, so one that has been made can seem unstable, most of all where that element is among its competing phases.", "r²SCAN can give a metal moments that are too large, or that the real one lacks, and can choose the wrong order."], "values": {"anisotropy_constant_MJ_per_m3": -0.26, "anisotropy_energy_meV_per_magnetic_atom": -0.18, "easy_plane_at_right_angles_to": "c", "direction_is_clear_of_the_k_point_error": true, "orbital_moments_μB": {"spins along c": {"Co": 0.039, "Ir1": 0.01}, "spins along a": {"Co": 0.038, "Ir1": 0.02}}}, "structure": {"cell": {"a": 4.303, "c": 6.181}, "sites": [["Mg", "1a", 0, 0, 0], ["Ti", "2g", 0, 0.5, 0.2644], ["Co", "1c", 0.5, 0.5, 0.5], ["Ir", "1b", 0.5, 0.5, 0], ["Ir", "1d", 0, 0, 0.5], ["Ga", "2g", 0, 0.5, 0.7406]], "relaxed_in": "r²SCAN", "starting_structure": "a calculated one from the Open Quantum Materials Database"}, "ground_state": {"method": "r²SCAN", "program": "dft", "energy_above_hull_meV_per_atom": 57, "magnetic_order": "antiferromagnetic"}, "notes_on_the_results": {"notes": ["Spin–orbit coupling is added to the collinear state by second variation. In r²SCAN the spin moments within atomic spheres are Co ±1.63, Ir1 ±0.11 μB.", "The spins lie in the plane at right angles to c. Along c they cost 0.182 meV per magnetic atom more, so K = −0.255 MJ/m³, to within about 0.030 from the k-points and how they are summed.", "In meV per magnetic atom, the energy along a less that along c is made of −0.188 from spin–orbit coupling in second variation with smearing, +0.001 from removing the smearing and +0.004 from the dipolar fields between the atoms (without a sample's shape). Half the change in each element's spin–orbit energy is Mg +0.000, Ti +0.035, Co +0.041, Ir −0.300, Ga −0.012. That splits what two elements cause together equally between them, and would add up to the first part if second order were exact.", "Orbital moments are means over a site's atoms, projected on orthogonalised (Löwdin) atomic orbitals, in second variation, and positive where parallel to the atom's spin.", "The dipolar part is summed over the spin density of the run without spin–orbit coupling. It leaves out each atom's field on itself, taking an atom to be all the points that lie nearest to it.", "In its projected form, r²SCAN sees the spin density only along the direction that is being tested, so a tilt of the spins away from that direction has no exchange field.", "The finest k-mesh has 5,832 points. The directions' energies are summed on it by tetrahedra, which have no smearing but converge more slowly with the k-mesh. The density, the spin and orbital moments and the elements' shares have a Gaussian smearing of 0.1 eV. The PAW data and the cutoff, of 627 eV, are the defaults of the DFT code."]}, "run_times": {"this_property": ["r²SCAN single point (16 atoms, 216 k-points, spin-polarised): 57 s on 8 vCPUs (Intel Xeon).", "NumPy and SciPy, dipolar sum over the spin density: 10 s on 8 vCPUs (Intel Xeon).", "r²SCAN single point with force-theorem magnetic anisotropy, continued from the converged state, 2 runs (16 atoms, 216 k-points, spin-polarised): 7.3 min (1,728-point k-mesh for the non-self-consistent bands) and 17 min (5,832-point k-mesh for the non-self-consistent bands) on 8 vCPUs (Intel Xeon).", "Together these used 3.4 vCPU-hours."]}}